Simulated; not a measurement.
{"formula": "Ba2Mg12Sn7", "space_group": "P-3", "property": "surface energy and band edges", "of": {"face": "(1 0 -1 0)", "terminations": ["Mg, with MgSn at 0.30 Å beneath it as cut", "Mg, with Sn at 0.38 Å and Ba at 0.76 Å beneath it as cut"]}, "method": {"name": "r²SCAN on a slab, with HSE06 for the band edges that are marked so", "program": "dft", "known_error": "In our tests on ten faces, ionisation energies were on average 0.4 eV off in HSE06 and 0.8 in r²SCAN, and up to 1.1 and 1.7 too low (MgO), and seven faces' affinities 0.3 and 0.4 eV off on average, and up to 0.9 and 1.2; the surface energy is untested."}, "notes": ["The band edges given are the crystal's own.", "The surface stress is rough: in our test on one face of a metal, it went from 0.8 to 1.9 N/m with the mesh and the thickness.", "The slab's two sides differ, so its energy and stress are their means, and any pair of numbers is in the order of the terminations.", "The slab is bare and stoichiometric. A learned potential (PET-OMat) chose its cut and starting positions, from which r²SCAN relaxed it, with its middle held. A reconstruction may have been missed.", "The remaining notes are on the crystal's structure and ground state.", "With spin–orbit coupling a gap in r²SCAN is usually too narrow, so it needn't be nearer the real one than the gap without."], "caution": "Some of these results are doubtful; see the notes after them.", "values": {"mean_surface_energy_J_per_m2": 0.61, "ionisation_energy_eV": [3.83, 3.04], "electron_affinity_eV": [3.72, 2.94], "ionisation_energy_hse06_eV": [3.87, 3.09], "electron_affinity_hse06_eV": [3.74, 2.96], "work_function_eV": [3.85, 3.07], "mean_tensile_surface_stress_averaged_over_directions_N_per_m": 0.4, "outer_atoms_move_out_from_slab_middle_A": [{"Mg": -0.47}, {"Mg": -0.35}]}, "structure": {"cell": {"a": 11.712, "c": 4.684}, "sites": [["Ba", "2d", "1/3", "2/3", 0.2422], ["Mg", "6g", 0.0508, 0.4279, 0.7499], ["Mg", "6g", 0.1137, 0.2581, 0.2409], ["Sn", "1a", 0, 0, 0], ["Sn", "6g", 0.1157, 0.7039, 0.7438]], "relaxed_in": "r²SCAN", "starting_structure": "a calculated one from the Alexandria database", "slab": {"atoms": 63, "thickness_A": 30.4, "surface_cell": {"a": 4.68, "b": 11.71, "gamma": 90.0}}}, "ground_state": {"method": "r²SCAN", "program": "dft", "energy_above_hull_meV_per_atom": 0, "magnetic_order": "none"}, "notes_on_the_results": {"notes": ["Relaxing forms new Mg–Sn bonds of 2.84 Å in place of severed ones.", "It moves Sn atoms by up to 1.2 Å, so the values are of a face that has rearranged, and may no longer end as it was cut.", "Relaxed in a learned potential, the crystal itself gains a little by distorting, which may have lowered this surface energy by up to 0.05 J/m².", "The slab has no gap, because its faces have states of their own or charge passes between them. Moments or a larger reconstruction could open a gap and lower the energy.", "HSE06 was run on a mesh that is coarse for a slab with no gap, so its band edges are less sure.", "The cut breaks 10.9 Mg–Sn (2.86 to 3.08 Å) and 3.6 Ba–Sn (3.64 to 3.65 Å) bonds per nm², besides 12.8 Mg–Mg (3.22 to 3.57 Å) and 9.1 Ba–Mg (3.85 to 4.15 Å) contacts, for the two new faces together.", "The values leave out spin–orbit coupling, which takes the crystal's gap from 0.11 to 0.00 eV, and can move both band edges. If it inverts the bands, the real face may have states that cross the gap.", "The remaining notes are on the crystal's structure and ground state.", "In r²SCAN, a gap as narrow as this crystal's is often half the real one, or less.", "Spin–orbit coupling takes the ground state's density of states at the Fermi level from 0.00 to 0.03 per eV per atom."]}, "run_times": {"this_property": ["The learned potential PET-OMat, first guess at the structure, which DFT may not use (21 atoms): 7 s on 4 vCPUs (AMD EPYC).", "The learned potential PET-OMat, screening and relaxations of candidate slabs, 4 runs: from 1.8 min (at most 128 atoms, 1 face) to 12 min (at most 128 atoms, 14 faces) on 16 vCPUs (AMD EPYC), summing to 20 min.", "r²SCAN single point, 27 runs: from 15 s (21 atoms, 72 k-points) to 9.8 min (210 atoms, 6 k-points, cell with vacuum) on 16 vCPUs, summing to 76 min.", "r²SCAN relaxation in a fixed cell, 16 runs (cell with vacuum): from 49 s (42 atoms, 10 k-points, 5 steps) to 20 min (210 atoms, 4 k-points, 13 steps) on 16 vCPUs, summing to 67 min.", "HSE06 single point with band energies, 2 runs (21 atoms, 36 k-points): 43 s (bands at 3 k-points) and 61 s (bands at 7 k-points) on 32 vCPUs (AMD EPYC).", "r²SCAN single point with band energies, 2 runs (21 atoms, bands at 1 k-point): 16 s (36 k-points) and 18 s (45 k-points) on 4 vCPUs (Intel Xeon).", "r²SCAN single point with band energies, 2 runs (cell with vacuum): 4.0 min (105 atoms, 9 k-points, bands at 6 k-points) and 22 min (210 atoms, 6 k-points, bands at 10 k-points) on 16 vCPUs (Intel Xeon).", "HSE06 single point, 4 runs (cell with vacuum): from 3.6 min (63 atoms, 4 k-points) to 8.2 min (84 atoms, 3 k-points) on 16 vCPUs (Intel Xeon), summing to 23 min.", "Together these used 58 vCPU-hours.", "These runs were for 6 cuts of its faces together."]}}